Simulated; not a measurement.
{"formula": "NbNi9In2", "space_group": "P4/mmm", "property": "magnetocrystalline anisotropy and orbital moments", "method": {"name": "r²SCAN with spin–orbit coupling, in the projected form, by second variation, summed by tetrahedra, without the spins' canting", "program": "dft", "known_error": "On 20 ferromagnetic metals in our tests, given their measured structures and orders, it had the measured easy direction for 16 and the anisotropy constant within a factor of two for 10, but another order can reverse its sign. r²SCAN has no unique form for spins that can tilt. On 60 random magnets with small cells, in the DFT code but with smearing, older PAW data and coarser k-meshes, the spin–orbit part in its multicollinear form, which we trust less, differed from the projected form's by a median of 21%, and had the other sign for 6."}, "notes": ["The anisotropy is for 0 K, and includes the dipolar energy. We haven't tested the orbital moments against measurements.", "An element's sites are numbered as they come in the structure."], "caution": "Some of these results are doubtful; see the notes after them.", "values": {"anisotropy_constant_MJ_per_m3": 0.0047, "anisotropy_energy_meV_per_magnetic_atom": 0.0011, "easy_axis": "c", "direction_is_clear_of_the_k_point_error": false, "spin_magnetisation_T": 0.06, "orbital_moments_μB": {"spins along c": {"Ni2": 0.018, "Ni3": 0.01}, "spins along a": {"Ni2": 0.018, "Ni3": 0.016}}}, "structure": {"cell": {"a": 3.677, "c": 10.996}, "sites": [["Nb", "1a", 0, 0, 0], ["Ni", "1c", 0.5, 0.5, 0], ["Ni", "2e", 0, 0.5, 0.5], ["Ni", "2h", 0.5, 0.5, 0.3318], ["Ni", "4i", 0, 0.5, 0.1595], ["In", "2g", 0, 0, 0.3322]], "relaxed_in": "r²SCAN", "starting_structure": "a calculated one, made by putting other elements into a structure from the Materials Project or the Crystallography Open Database and relaxing it with the learned potential PET-OMat"}, "ground_state": {"method": "r²SCAN", "program": "dft", "energy_above_hull_meV_per_atom": 19, "magnetic_order": "ferromagnetic", "kind_of_order_is_decided_in_this_method": false}, "notes_on_the_results": {"notes": ["Spin–orbit coupling is added to the collinear state by second variation. In r²SCAN the spin moments within atomic spheres are Ni2 0.25, Ni3 0.16 μB.", "The easy axis comes out as c. Spins at right angles to it, along a, cost 0.0011 meV per magnetic atom more, so K = 0.0047 MJ/m³, to within about 0.0305 from the k-points and how they are summed. K is too near its error, so which direction is easier isn't settled.", "In meV per magnetic atom, the energy along a less that along c is made of +0.0035 from spin–orbit coupling in second variation with smearing, −0.0021 from removing the smearing and −0.0003 from the dipolar fields between the atoms (without a sample's shape). Half the change in each element's spin–orbit energy is Nb +0.0008, Ni +0.0033, In +0.0008. That splits what two elements cause together equally between them, and would add up to the first part if second order were exact. Here the shares add up to +0.0049, which is far from it, so they are at best a rough guide to which element causes the anisotropy.", "Orbital moments are means over a site's atoms, projected on orthogonalised (Löwdin) atomic orbitals, in second variation, and positive where parallel to the atom's spin.", "The anisotropy field 2|K|/M would be 0.208 T and the hardness 1.35, but no field, magnetic hardness or energy product is given as a value, since K's sign isn't settled.", "The dipolar part is summed over the spin density of the run without spin–orbit coupling. It leaves out each atom's field on itself, taking an atom to be all the points that lie nearest to it.", "In its projected form, r²SCAN sees the spin density only along the direction that is being tested, so a tilt of the spins away from that direction has no exchange field. Symmetry lets the spins cant when they lie along some of these directions. The projected form leaves out the energy of that canting, which can exceed the whole anisotropy, and reverse its sign.", "The finest k-mesh has 2,304 points. The directions' energies are summed on it by tetrahedra, which have no smearing but converge more slowly with the k-mesh. The density, the spin and orbital moments and the elements' shares have a Gaussian smearing of 0.1 eV. The PAW data and the cutoff, of 528 eV, are the defaults of the DFT code.", "The remaining notes are on the crystal's structure and ground state.", "The magnetic order is undecided, since the lowest states are too close to rank with confidence. DFT often gives a metal weak moments that the real one lacks, so this one's may not be real."]}, "run_times": {"this_property": ["r²SCAN single point (12 atoms, 288 k-points, spin-polarised): 72 s on 4 vCPUs (Intel Xeon).", "NumPy and SciPy, dipolar sum over the spin density: 14 s on 4 vCPUs (Intel Xeon).", "r²SCAN single point with force-theorem magnetic anisotropy, continued from the converged state (12 atoms, 288 k-points, 2,304-point k-mesh for the non-self-consistent bands, spin-polarised): 9.9 min on 4 vCPUs (Intel Xeon).", "Together these used 45 vCPU-minutes."]}}